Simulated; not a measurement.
{"formula": "Zr2Ag", "space_group": "Cmcm", "property": "optical response and colour of a metal", "method": {"name": "r²SCAN", "program": "dft", "known_error": "In our tests on 21 metals, its reflectance near 633 nm missed the measured one by 4 percentage points in the median, but by 19 to 28 in copper, TiN and AuAl₂, and in an earlier test by 38 in VN."}, "notes": ["The spectrum is that of independent particles, without local fields or spin–orbit coupling. The free electrons' damping isn't calculated, but taken as 0.1 eV. The transitions between bands are smeared by 0.1 eV, and their lifetimes, which would smooth peaks and dips, are left out.", "A reflectance is a flat surface's at normal incidence, and the colour is that of its mirror reflection in daylight. They and ε are means over polarisations. The film is free-standing and has that mean ε, and the sunlight is AM1.5G. The sphere is far smaller than the wavelength, and a value for a range is a mean over photon energy.", "r²SCAN puts the filled d bands of Ag too high, so any transitions from them begin too low, in a true metal by some tenths of an eV.", "The lowest plasmon is taken as the first energy at which ε₁ rises through zero with an ε₂ under 2, or under 5 if that zero is sharp. The strongest peak of energy loss can lie far higher. Over 8 eV ε₁ often grazes zero, so the plasmon can be many eV wide, and another zero could have counted. Its energy hasn't been tested against measurement."], "values": {"unscreened_plasma_energy_of_free_electrons_eV": 3.56, "least_unscreened_plasma_energy_over_polarisations_eV": 3.2, "polarisation_of_plasmon_and_onset": "along a", "lowest_plasmon_eV": 12.84, "interband_onset_eV": null, "reflectance_percent": {"450 nm": 55, "550 nm": 57, "633 nm": 62, "650 nm": 62}, "permittivity_at_633_nm": {"ε1": -6.6, "ε2": 24}, "interband_ε2": {"0.5 eV": 70, "0.75 eV": 53, "1 eV": 42, "1.25 eV": 38, "1.5 eV": 31, "2 eV": 22, "3 eV": 15, "5 eV": 6.3}, "plasmonic_quality_−ε1/ε2_at_633_nm": 0.28, "colour_CIELAB": {"L*": 81, "a*": 3, "b*": 3, "C*": 4}, "sunlight_absorbed_by_an_opaque_piece_percent": 38, "daylight_through_a_10_nm_film_percent": 23, "width_of_hyperbolic_range_eV": 0.0, "absorption_of_a_small_sphere_in_water_um2_per_um3": {"400 to 700 nm": 15, "700 to 1350 nm": 4.3}, "mean_interband_ε2_from_800_to_2500_nm": 45}, "structure": {"cell": {"a": 3.117, "b": 16.032, "c": 5.045}, "sites": [["Zr", "4c", 0, 0.1034, 0.25], ["Zr", "4c", 0, 0.7781, 0.25], ["Ag", "4c", 0, 0.446, 0.25]], "relaxed_in": "r²SCAN", "starting_structure": "a calculated one from the Open Quantum Materials Database"}, "ground_state": {"method": "r²SCAN", "program": "dft", "energy_above_hull_meV_per_atom": 78, "magnetic_order": "none"}, "notes_on_the_results": {"notes": ["The free electrons' plasma energy is 3.56 eV (3.8 along a, 3.2 along b and 3.7 along c). The plasmon is given for light polarised along a, where the crystal conducts best. That polarisation's ε₁ first rises through zero at 1.51 eV, but with an ε₂ of 26 that is too damped to count as a plasmon. The lowest zero that is sharp, or has little loss, is the plasmon at 12.84 eV.", "For light polarised along a, the ε₂ of the transitions between bands is already over 1 at 0.3 eV, the lowest energy that is looked at, so no onset is given. A clear window, in which it stays under 1 just above the plasmon, is looked for only where the plasmon lies under 5 eV.", "At 633 nm, depending on the polarisation, it reflects 60% along a, 67% along b and 61% along c, a contrast of 7 points.", "The absorption of a small sphere of it in water has no strong, clear peak between 0.5 and 5 eV, but rises to 79 μm² per μm³ by 5 eV. The sphere's plasmon needs ε₁ near −3.5 and a small ε₂.", "From 0.51 eV to 1.39 eV, ε₁ is negative for one polarisation and positive for another, and that is the widest of several such stretches. But to count as hyperbolic it has to be larger in size than ε₂ in both, and no such range is 0.05 eV wide. Within that stretch it comes nearest at 0.77 eV, where ε is −26 + 45i along a, 6.7 + 50i along b and −0.53 + 70i along c.", "The remaining notes are on the crystal's structure and ground state.", "The crystal lies 78 meV per atom above another structure of this formula, a measured one (COD 1509570) in space group I4/mmm."]}, "run_times": {"this_property": ["r²SCAN single point with independent-particle optics (6 atoms, 480 k-points, 240-point k-mesh for the optics, 101 bands, k·p interpolation between the k-points): 43 s on 4 vCPUs (Intel Xeon)."]}}